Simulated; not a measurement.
{"material": "rock-salt CaO with 4 Mg for Ca in 16 formula units, with its cations in a quasi-random order, stress-free", "wanted": "its energy against competing phases", "series": ["rock-salt CaO with 4 M for Ca in 16 formula units, with its cations in a quasi-random order, stress-free: M changes", "rock-salt CaO with n times 1 Mg for Ca, with its cations in a quasi-random order, stress-free: the share changes", "rock-salt MO with 4 Mg for M in 16 formula units, with its cations in a quasi-random order, stress-free: M changes"], "method": "Plane-wave PAW DFT in VASP 6.6.1 (a patched build, r10), at 0 K and without spin, in a neutral periodic cell, Ca₁₂Mg₄O₁₆. It has a cutoff of 600 eV, mostly the GW potentials, a correction for Pulay stress, and 16 k-points, moved a quarter of a step off Γ. Its cations' order is the one in that cell whose pair correlations are nearest to a random alloy's. The learned potential PET-MAD searched for distortions from 34 shaken starts, and PBEsol relaxed its lowest 2 minima and went on from the lowest. Each functional relaxed the atoms and the lattice itself, and went on downhill wherever a vibration at Γ was unstable, alone or with a strain, whose stiffness was taken from the learned potential. So only distortions with this cell's period were tried. Each other phase has its own search and relaxations, in a cell and on a k-mesh of its own. HSE06's energies are for the r²SCAN+rVV10 structures, as PBEsol's on a fine k-mesh plus the hybrid's change from it on a coarse one.", "definitions": "A formula unit is that of the undoped host, CaO, with its share of any added or missing atoms. Energies have no zero-point or thermal part, and no surfaces. A cell's framework is the bonds of the cations on Ca's sites, up to 1.3 times each one's mean length. The cell counts as its phase while it keeps most of the ideal framework's bonds, gains few others, and keeps roughly its shape, so it may be tilted, distorted, or rebuilt around a dopant. Coordinations are Hoppe's effective ones. Other compounds of these elements, which weren't tried, may lie lower.", "known_errors": ["Against measurements, where the first method is judged by marks that were set beforehand.", "Whether (Be,Mg)O films grow as rock salt or as wurtzite, in r²SCAN+rVV10, PBEsol, the LDA and HSE06: it's right in 2, 2, 2 and 2 of 2 (mark 100%). That passes.", "No energy of splitting has a check against measurements.", "In four cases, finer k-meshes moved these energies by up to 1.5 meV per formula unit (6% of that difference), and HSE06's by up to 4 meV (1% of that one).", "A doped cell is one arrangement, and not an average over them. So the arrangement, and the cell's shape, can decide the sign of a change, and of a trend with the share.", "The learned potential slightly favours polar forms. Of the first 135 cells that were searched again from another seed, two ended lower, by 1 and 4 meV per formula unit. "], "a_formula_unit_could_split_into": {"rock-salt CaO": 0.75, "rock-salt MgO": 0.25}, "its energy over the compounds into which it could split, in meV per formula unit": {"r²SCAN+rVV10": 158.2, "PBEsol": 132.6, "LDA": 138.1, "HSE06": 155.8, "methods_agree_on_the_sign": "yes"}, "each_phase_in_r²SCAN+rVV10": {"rock-salt": {"space_group": "Cm", "a_b_c_A": [4.642, 4.642, 4.671], "volume_per_formula_unit_A3": 25.17, "mean_bond_A_and_coordination": {"Ca": [2.351, 5.9], "Mg": [2.221, 5.7]}, "framework's_bonds": {"ideal": 96, "lost": 0, "new": 0}, "largest_shift_from_an_ideal_site_A": 0.19, "HSE06_gap_eV": 5.73}, "rock-salt CaO": {"space_group": "Fm-3m", "a_b_c_A": [4.777, 4.777, 4.777], "volume_per_formula_unit_A3": 27.25, "mean_bond_A_and_coordination": {"Ca": [2.388, 6.0]}, "framework's_bonds": {"ideal": 48, "lost": 0, "new": 0}, "largest_shift_from_an_ideal_site_A": 0.0, "HSE06_gap_eV": 5.34}, "rock-salt MgO": {"space_group": "Fm-3m", "a_b_c_A": [4.187, 4.187, 4.187], "volume_per_formula_unit_A3": 18.35, "mean_bond_A_and_coordination": {"Mg": [2.093, 6.0]}, "framework's_bonds": {"ideal": 48, "lost": 0, "new": 0}, "largest_shift_from_an_ideal_site_A": 0.0, "HSE06_gap_eV": 6.66}}, "run_times": ["a search with the learned potential PET-MAD, 3 runs (16 to 32 atoms): 26 to 69 s each on 16 vCPUs (AMD EPYC).", "PBEsol relaxation in VASP, 3 runs (32 atoms): 182 to 359 s each on 32 vCPUs (AMD EPYC, Intel Xeon).", "PBEsol forces on displaced atoms in VASP, 8 runs (32 atoms): 802 to 1,419 s each on 32 vCPUs (AMD EPYC, Intel Xeon).", "r²SCAN+rVV10 relaxation in VASP (32 atoms): 977 s on 32 vCPUs (Intel Xeon).", "PBEsol permittivity and Born charges by perturbation theory in VASP, 2 runs (32 atoms): 661 to 798 s each on 32 vCPUs (AMD EPYC).", "r²SCAN+rVV10 forces on displaced atoms in VASP, 5 runs (32 atoms): 590 to 836 s each on 32 vCPUs (AMD EPYC, Intel Xeon).", "r²SCAN+rVV10 relaxation under constant forces in VASP, 4 runs (32 atoms): 1,355 to 1,991 s each on 32 vCPUs (AMD EPYC, Intel Xeon).", "r²SCAN+rVV10 levels on a fine mesh in VASP (32 atoms): 553 s on 32 vCPUs (AMD EPYC).", "PBEsol relaxation under constant forces in VASP, 2 runs (32 atoms): 281 to 1,010 s each on 32 vCPUs (AMD EPYC, Intel Xeon).", "PBEsol levels on a fine mesh in VASP, 2 runs (32 atoms): 166 to 260 s each on 32 vCPUs (AMD EPYC, Intel Xeon).", "LDA relaxation in VASP (32 atoms): 256 s on 32 vCPUs (AMD EPYC).", "LDA forces on displaced atoms in VASP, 2 runs (32 atoms): 272 to 576 s each on 32 vCPUs (Intel Xeon).", "LDA permittivity and Born charges by perturbation theory in VASP (32 atoms): 700 s on 32 vCPUs (AMD EPYC).", "LDA relaxation under constant forces in VASP, 2 runs (32 atoms): 291 to 638 s each on 32 vCPUs (Intel Xeon).", "LDA levels on a fine mesh in VASP (32 atoms): 197 s on 32 vCPUs (Intel Xeon).", "HSE06 single point in VASP, 3 runs (16 to 32 atoms): 140 to 1,706 s each on 32 vCPUs (AMD EPYC, Intel Xeon).", "dielectric-dependent hybrid single point in VASP (32 atoms): 1,716 s on 32 vCPUs (AMD EPYC).", "PBEsol relaxation in VASP, 4 runs (16 atoms): 27 to 160 s each on 16 vCPUs (AMD EPYC, Intel Xeon).", "PBEsol forces on displaced atoms in VASP, 2 runs (16 atoms): 86 to 248 s each on 16 vCPUs (AMD EPYC).", "r²SCAN+rVV10 relaxation in VASP, 2 runs (16 atoms): 439 to 951 s each on 16 vCPUs (AMD EPYC).", "PBEsol permittivity and Born charges by perturbation theory in VASP, 2 runs (16 atoms): 111 to 528 s each on 16 vCPUs (AMD EPYC, Intel Xeon).", "r²SCAN+rVV10 forces on displaced atoms in VASP, 2 runs (16 atoms): 383 to 694 s each on 16 vCPUs (AMD EPYC).", "LDA relaxation in VASP, 2 runs (16 atoms): 36 to 184 s each on 16 vCPUs (AMD EPYC, Intel Xeon).", "LDA forces on displaced atoms in VASP, 2 runs (16 atoms): 42 to 131 s each on 16 vCPUs (AMD EPYC).", "PBEsol levels on a fine mesh in VASP, 2 runs (16 atoms): 38 to 185 s each on 16 vCPUs (AMD EPYC, Intel Xeon)."]}